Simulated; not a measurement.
{"material": "amorphous Hf₆₃Ta₁₆La₁₄Sc₇ oxide", "family": "amorphous high-κ oxides", "design": {"base": "Hf", "second": "La", "second_percent": 14, "third": "Ta", "third_percent": 16, "fourth": "Sc", "fourth_percent": 7, "nitrogen": 0}, "nominal_atomic_percent": {"Hf": 21.18, "La": 4.71, "O": 66.39, "Sc": 2.35, "Ta": 5.38}, "method": "The learned potential PET-MAD-S 1.6 cooled 6 melts of about 99 atoms (starting temperature 4400 to 4500 K) at 97 to 99 K/ps, with its pressure corrected to DFT's, to 45% of their starting temperature, and then to 300 K in a few ps. r²SCAN+rVV10 then relaxed each glass's atoms and volume at 0 K. Springs kept the hot anions from pairing. So fast a quench leaves more disorder than a real glass has, and the composition may really crystallise or unmix. VASP then calculated the cells in r²SCAN+rVV10 at one k-point, without spin. A cell counts as relaxed if no force is over 0.15 eV/Å. A learned potential proposes how the ions follow a strain or a field, and directions in which it slides are pinned. That can leave one cell's modulus a fifth too high. The moduli are Voigt's averages, an upper bound. Neighbours are counted within 1.32 times the cation's usual distance to its three nearest anions, and their means are over the cations. The mean bond length averages each kind of bond's median. The formation energy is from the elements' crystals and molecules, whose runs had their own cutoff and k-meshes, with no correction. The electrons' responses are plain r²SCAN's. The spectrum is of independent electrons on a finer mesh, with the empty bands raised by HSE06's shift. Tauc's line is fitted where α is 30,000 to 200,000 per cm, and no gap is given where it ends well below the cells' lowest transitions. The index is at 633 nm, from ε∞ in a finite field, with that spectrum's dispersion.", "check_against_measurements": {"summary": "Against measurements on dense films and bulk glasses of oxides and oxynitrides, this method's mean error, and its root-mean-square error in a change, were: density 1% low and 5% (45 cases); Young's modulus 18% low and 21% (29 cases); index 1% high and 3% (34 cases); dielectric constant κ 3% low and 37% (76 cases); Tauc gap 13% low and 23% (31 cases, and 1 with no value). Over amorphous materials of all sorts, they were 1% high and 2% for 50 bond lengths, and 1% high and 13% for 53 coordination numbers. No formation energy or thermal conductivity was compared.", "properties": {"density": {"bar": "met", "least_change_taken_as_resolved": "12%"}, "Young's modulus": {"bar": "missed, with an error in a change of 21% (23% among films), against a bar of 11% and 64% for predicting no change", "least_change_taken_as_resolved": "26%"}, "refractive index": {"bar": "missed, with an error in a change of 4.1% among films, against a bar of 3.5% and 19% for predicting no change", "least_change_taken_as_resolved": "7%"}, "dielectric constant κ": {"bar": "missed, with an error in a change of 37% (45% among films), against a bar of 15% and 90% for predicting no change", "least_change_taken_as_resolved": "57%"}, "Tauc gap": {"bar": "missed, with an error in a change of 23%, against a bar of 9% and 39% for predicting no change", "least_change_taken_as_resolved": "26%"}, "mean bond length": {"bar": "missed, with an error in a change of 2.7% among films, against a bar of 2% and 22% for predicting no change", "least_change_taken_as_resolved": "4%"}, "mean coordination number": {"bar": "missed, with an error in a change of 13% (15% among films), against a bar of 10% and 69% for predicting no change", "least_change_taken_as_resolved": "17%"}}}, "density_g_per_cm3": {"mean": 8.499, "standard_error": 0.037, "cells": 6}, "youngs_modulus_gpa": {"mean": 123.425, "standard_error": 3.31, "cells": 6}, "refractive_index": {"mean": 2.101, "standard_error": 0.002, "cells": 4}, "static_dielectric_constant": {"mean": 21.121, "standard_error": 0.628, "cells": 4}, "tauc_gap_ev": {"mean": 5.037, "standard_error": 0.06, "cells": 4}, "mean_coordination": {"mean": 6.48, "standard_error": 0.026, "cells": 6}, "mean_bond_length_angstrom": {"mean": 2.166, "standard_error": 0.005, "cells": 6}, "formation_energy_ev_per_atom": {"mean": -3.628, "standard_error": 0.009, "cells": 6}, "reuss_lower_bound_on_youngs_modulus_gpa": 103.803, "neighbours": {"Hf": {"O": {"number": 6.325, "median_distance_angstrom": 2.104}}, "La": {"O": {"number": 7.964, "median_distance_angstrom": 2.55}}, "O": {"Hf": {"number": 2.018, "median_distance_angstrom": 2.104}, "La": {"number": 0.565, "median_distance_angstrom": 2.55}, "Sc": {"number": 0.213, "median_distance_angstrom": 2.123}, "Ta": {"number": 0.486, "median_distance_angstrom": 1.995}}, "Sc": {"O": {"number": 6.0, "median_distance_angstrom": 2.123}}, "Ta": {"O": {"number": 6.0, "median_distance_angstrom": 1.995}}}, "spectrum": {"note": "Near and below the gap it includes the defect states that so fast a quench leaves.", "photon_energy_ev": [4.0, 4.5, 5.0, 5.5, 6.0, 6.5, 7.0, 7.5, 8.0], "epsilon_2": [0.0, 0.0, 0.046, 0.313, 1.237, 2.522, 3.797, 4.688, 5.065]}, "notes_on_the_results": {"remarks": ["HSE06's highest filled and lowest empty levels at Γ, which may be a defect's, lie 4.62, 4.63, 4.80, 4.87 eV apart in the cells. It puts the six levels on each side of the gap 1.10 eV further apart, on average, than r²SCAN does.", "Tauc's line is fitted to the cells' mean r²SCAN spectrum of independent electrons, raised by that much, where α is 30,000 to 200,000 cm⁻¹. α first reaches 10,000 cm⁻¹ at 5.15 eV and 100,000 cm⁻¹ at 5.85 eV.", "The cells' own indices are 2.102, 2.096, 2.104, 2.101, and those cells' mean density is 8.482 g/cm³."]}, "run_times": ["melt and quench on the learned potential PET-MAD-S 1.6 (with VASP's single points, to correct its pressure), 6 runs (98 to 104 atoms): 4,525 to 10,614 s each on 4 vCPUs (AMD EPYC, Intel Xeon).", "r²SCAN+rVV10 relaxation in VASP, 6 runs (98 to 104 atoms): 654 to 6,585 s each on 16 vCPUs (AMD EPYC, Intel Xeon).", "r²SCAN response to a field in VASP, 4 runs (98 to 99 atoms): 2,054 to 3,970 s each on 16 vCPUs (AMD EPYC, Intel Xeon).", "r²SCAN+rVV10 force constants in VASP, 4 runs (98 to 99 atoms): 854 to 1,722 s each on 16 vCPUs (AMD EPYC).", "r²SCAN+rVV10 elastic constants in VASP, 6 runs (98 to 104 atoms): 1,663 to 2,507 s each on 16 vCPUs (AMD EPYC, Intel Xeon).", "HSE06 levels in VASP, 4 runs (98 to 99 atoms): 253 to 327 s each on 16 vCPUs (AMD EPYC).", "r²SCAN optical spectrum in VASP, 4 runs (98 to 99 atoms): 1,098 to 1,216 s each on 16 vCPUs (AMD EPYC, Intel Xeon).", "r²SCAN response to a field in VASP (again, by damped steps, as the Born charges had missed their sum rule) (98 atoms): 3,024 s on 16 vCPUs (AMD EPYC)."]}